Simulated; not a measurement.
{"formula": "Ca2InIrO6", "space_group": "P2_1/c", "property": "refractive index and optical absorption", "method": {"name": "r²SCAN by independent particles, moved to HSE06's gap, without excitons, local fields, phonons or spin–orbit coupling", "program": "dft", "known_error": "We have no test on magnets, and in our tests on 54 other crystals with direct gaps over 1.2 eV, it missed the refractive index measured below the gap by 3% on average."}, "notes": ["Spin–orbit coupling, which is left out, may change the gap and this spectrum.", "The onsets share the error of HSE06's gap. In our one test on a magnet of a 4d or 5d metal HSE06's gap was about 2 eV wider than the measured one, and in 44 magnetic insulators of 3d metals it missed by 0.7 eV on average.", "The remaining notes are on the crystal's structure and ground state.", "The magnetic orders were compared without spin–orbit coupling, which is strong on Ir, and can change which is lowest.", "r²SCAN can choose the wrong magnetic order, or give one to a crystal that really has none."], "caution": "Some of these results are doubtful; see the notes after them.", "values": {"refractive_index_at_long_wavelengths": 2.45, "electronic_permittivity": 6.0, "refractive_index_at_589_nm": 2.46, "refractive_index_at_589_nm_by_polarisation": {"at 38° from c": 2.2, "at 33° from b": 2.48, "at 31° from a": 2.68}, "birefringence_at_long_wavelengths": 0.156, "birefringence_at_589_nm": 0.483, "abbe_number": null, "onset_of_direct_absorption_at_1_per_μm_eV": 1.44, "onset_above_band_gap_eV": 0.04, "onset_of_direct_absorption_at_10_per_μm_eV": 1.52, "direct_absorption_at_589_nm_per_μm": 11, "efficiency_of_an_ideal_solar_cell_0.5_μm_thick_by_direct_absorption_percent": 29.9}, "structure": {"cell": {"a": 5.457, "b": 5.712, "c": 9.507, "beta": 124.29}, "sites": [["Ca", "4e", 0.2641, 0.0592, 0.7499], ["In", "2a", 0, 0, 0], ["Ir", "2d", 0.5, 0, 0.5], ["O", "4e", 0.1519, 0.0471, 0.2603], ["O", "4e", 0.2625, 0.6846, 0.0497], ["O", "4e", 0.3773, 0.2098, 0.0622]], "relaxed_in": "r²SCAN", "starting_structure": "a calculated one from the Alexandria database"}, "ground_state": {"method": "r²SCAN", "program": "dft", "energy_above_hull_meV_per_atom": 36, "magnetic_order": "antiferromagnetic"}, "notes_on_the_results": {"notes": ["Every transition is moved up by 1.15 eV, which makes the least direct gap 1.42 eV, as in HSE06. That is also its band gap, to within 0.02 eV.", "The transition across r²SCAN's least direct gap is forbidden or nearly so: its Kane energy 2|p|²/m is under 0.01 eV. The first transition at that point whose mean Kane energy is 1 eV or more lies 2.20 eV higher.", "The polarisations' onsets lie close together: their spread, from where one reaches 1 per μm to where all do, is 0.05 eV.", "Up to 8 eV, the mean ε₂, smoothed, has peaks of 3.6 at 1.6 eV, 3.4 at 2.4 eV, 5.1 at 3.8 eV and 4.8 at 6.8 eV.", "Light of 589 nm lies above the direct gap, so the index there is the real part of a complex one, which we haven't tested and which can change fast with the wavelength. The mean index doesn't rise from 656 nm to 486, where it is 2.33 and 1.76, so it has no Abbe number.", "Sunlight (AM1.5G) offers 32.8 mA/cm² above the band gap of 1.40 eV, of which a film 500 nm thick on a mirror, with no reflection at its front, absorbs 29.4. With only the radiative loss of a perfect absorber with that gap, a film's efficiency would be 29.9%. That is as uncertain as the absorption near the edge.", "The shift exceeds the gap that it corrects, so the strength of the absorption near the edge is uncertain. Where that absorption is strong, the index is uncertain too, even at long wavelengths. In a magnet one shift for all transitions is crude, and those within an ion's own shell, which colour many such crystals, are missing. Its magnetic order, with its orbitals, has less symmetry than the given structure, and so adds to any difference between polarisations. Domains, or warmth, would average that part out. If p, d or f levels of Ir form a band edge, spin–orbit coupling mixes them, which can brighten a weak or forbidden transition, though not one that parity forbids.", "HSE06 can hold up moments and open a false gap in a compound of a 4d or 5d metal that is really a metal, as many ruthenates and molybdates are.", "The remaining notes are on the crystal's structure and ground state.", "The ground state's band edges weren't searched for again with spin–orbit coupling, so its gap with that may be too wide.", "Without a U, the gap in r²SCAN of a compound with moments on an open d shell can be several times too narrow.", "By the formula's charges, its Ir has four 5d electrons, and in an octahedron spin–orbit coupling usually leaves such an ion with no moment (J = 0). So the real crystal may well have no moments on Ir, and no order of them. In our tests K₂OsBr₆ and Ba₂YIrO₆ kept their moments even with the coupling, though both are really non-magnetic (Warzanowski et al., doi:10.1103/PhysRevB.108.125120, 2023; and Hammerath et al., arXiv:1707.06027, 2017)."]}, "run_times": {"this_property": ["HSE06 single point with band energies (40 atoms, 16 k-points, bands at 2 k-points, spin-polarised): 95 s on 32 vCPUs (AMD EPYC).", "r²SCAN single point with independent-particle optics, 2 runs (40 atoms, 200 k-points, spin-polarised): 6.2 min (1 k-point for the optics, 106 empty bands) and 2.9 h (170 empty bands) on 16 vCPUs (AMD EPYC).", "Together these used 50 vCPU-hours."]}}